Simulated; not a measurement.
{"step": "H2O* + I* → HI* + OH*", "face": "θ-CuAl₂(001)", "about": "Part of a network of reactions for the thermal atomic layer deposition of CuAl2 on itself. The slab was cut from the crystal at rev-vdW-DF2's lattice (a = 6.044, c = 4.870 Å), and is 7.1 Å thick, with its lowest 55% of atoms held and Al outermost. In rev-vdW-DF2 it had the lowest surface energy of 29 endings of 9 low-index faces that aren't polar, each in its smallest cell, at chemical potentials midway between those of the film's equilibria with its two neighbouring solids. In rev-vdW-DF2's tests of this slab with Cl, CO and an adatom, a finer k-mesh than the energies' moved an energy of adsorption by up to 0.07 eV (5.8%), a wider cell (where the site was the same) by 0.02 eV (1.8%), and more held layers by 0.10 eV (8.0%), where the percentages are of those energies' mean size. The film is taken to be this form of the crystal, though it may grow in another, or be amorphous.", "method": "Plane-wave PAW DFT in our DFT code. rev-vdW-DF2 made the structures and vibrations, from starts that learned potentials proposed, and r²SCAN+rVV10, optB88-vdW and RPBE are single points on those structures. optB88-vdW is close kin to rev-vdW-DF2, so their agreement shows little, and RPBE has no dispersion, so it binds large fragments too weakly. A star marks what is adsorbed. Each fragment is alone in its cell on a clean face, where a film that grows is crowded and rough. Energies are electronic, with no zero-point energy unless they say so. The slab is Al64Cu24, with its lowest 48 atoms held, in a cell of 1.46 nm² by 25 Å, with a dipole correction. Its k-mesh is 3×3 for structures and 3×3 for energies, which are extrapolated from a Gaussian smearing of 0.2 eV. Each energy had a search for lower electronic states. rev-vdW-DF2's also tested for a magnet, and the other methods have spin only where it found one. Wavenumbers are with the slab held still, so by the reduced mass the stretch of a bond to one of its atoms is too low, by up to about half where that atom is much the lighter. Reactants and products are each at their lowest found, and apart, from runs that aren't among those timed here. Atoms count as bonded within 1.22 times the sum of their covalent radii plus 0.1 Å, and hollows of different stacking aren't told apart.", "search": "The learned potential PET-MAD began 36 scans and 80 guesses with the bonds half made, and refined the lowest, which it also tried at 24 other places. Another learned potential climbed from 32 copies of the lowest tops. DFT tried 1 of the lowest paths, and a lower one may exist. Moves between sites and conformers are taken to be faster than the step. One calculator jumped between all these structures, which is the likely cause of any warning on its trajectory's energy.", "known_errors": ["Against 15 barriers of small molecules on Ru, Rh, Ir and NiAl, derived from measurements (three are those of functionals that match molecular beams, one of them RPBE), the mean absolute error was 0.41 eV (46% of the mean size) in rev-vdW-DF2, 0.50 (55%) in r²SCAN+rVV10, 0.35 (39%) in optB88-vdW and 0.16 (18%) in RPBE. On average rev-vdW-DF2 put the 7 from the gas 0.56 eV (77%) too low, the 5 splittings on the surface 0.29 eV (31%) too low and the 3 recombinations 0.28 eV (22%) too high. In rev-vdW-DF2, 29 differences between them of over 0.2 eV (0.87 on average) were 58% off, and 86% had the right sign. So rev-vdW-DF2 missed our pass mark (0.2 eV and 25%, with differences under 50% off and 85% right in sign). RPBE met it. Trends between faces are barely tested. No measured case had a halogen, a precursor or a large ligand, or was on Mo or a silicide.", "A random 162 steps were searched again on PET-MAD alone, about three times as hard and from another seed. In rev-vdW-DF2 its top was over 0.1 eV lower (about 14% of a typical barrier) in 24, and that much higher in 11. Only 10 of the lower ones were converged saddles that lead to the products, and those were at most 0.5 eV lower.", "As a test of the program alone, VASP made r²SCAN+rVV10 single points on the same structures for 1099 steps of smaller fragments without spin. Its barriers differed from our DFT code's by a mean 0.004 eV (0.6% of their mean size), and by at most 0.03."], "outcome": "The top is a saddle that was converged on DFT's forces, with a negative curvature along its mode. DFT relaxations from its two sides gave the structures before and after it. Those could stop at 0.05 eV/Å, so either may be a shelf and no true minimum.", "top_above_the_reactants_eV": {"rev-vdW-DF2": 0.71, "r²SCAN+rVV10": 0.76, "optB88-vdW": 0.67, "RPBE": 0.83, "range": "0.16 eV, 22% of their mean size (0.09 eV without RPBE)"}, "reaction_energy_eV": {"rev-vdW-DF2": 0.48, "r²SCAN+rVV10": 0.53, "optB88-vdW": 0.42, "RPBE": 0.53, "range": "0.11 eV, 22% of their mean size (0.11 eV without RPBE)", "signs": "agree"}, "rates": {"about": "By transition-state theory, at kT/h over the highest in free energy of the top and the two sides, with no tunnelling, diffusion or count of equivalent paths. Where two fragments meet, a constant is per site, and is to be multiplied by both coverages. The adsorbate's atoms vibrate harmonically on a rigid slab, with imaginary modes and those under 50 cm⁻¹ raised to that, which understates the entropy of what is loosely bound.", "°C": [200, 300, 400], "forward": {"rev-vdW-DF2_zero_point_change_to_the_top_eV": -0.15, "rev-vdW-DF2_prefactor_over_the_top_at_300_°C_per_s": "1.3e+12", "log10_rate_constant_per_s": {"rev-vdW-DF2": [6.2, 7.3, 8.0], "r²SCAN+rVV10": [5.7, 6.8, 7.6], "optB88-vdW": [6.6, 7.6, 8.3], "RPBE": [4.9, 6.2, 7.1], "range": [1.7, 1.4, 1.2], "range_without_RPBE": [0.9, 0.8, 0.7]}}, "backward": {"rev-vdW-DF2_zero_point_change_to_the_top_eV": -0.03, "rev-vdW-DF2_prefactor_over_the_top_at_300_°C_per_s": "1.5e+12", "log10_rate_constant_per_s": {"rev-vdW-DF2": [10.1, 10.4, 10.7], "r²SCAN+rVV10": [10.1, 10.4, 10.7], "optB88-vdW": [9.8, 10.2, 10.5], "RPBE": [9.2, 9.7, 10.1], "range": [0.9, 0.7, 0.6], "range_without_RPBE": [0.3, 0.2, 0.2]}}}, "in_rev-vdW-DF2": {"apart": {"H2O*": "O to 1 Al", "I*": "I to 2 Al", "HI*": "no bond to the slab", "OH*": "O to 2 Al"}, "along_the_path": {"before": {"eV_against_the_top_on_the_structures_mesh": -0.12, "parting_O1–H3_Å": 1.04, "forming_H3–I4_Å": 2.2, "bonded": "O to 2 Al; I to 1 Al"}, "top": {"eV_against_the_top_on_the_structures_mesh": 0.0, "parting_O1–H3_Å": 1.35, "forming_H3–I4_Å": 1.81, "bonded": "O to 2 Al; I to 1 Al"}, "after": {"eV_against_the_top_on_the_structures_mesh": -0.11, "parting_O1–H3_Å": 2.06, "forming_H3–I4_Å": 1.64, "bonded": "O to 2 Al"}}, "at_the_top": {"bonds_to_the_slab_Å": {"O1–Al(s)": [2.02, 2.02], "I4–Al(s)": [3.03]}, "own_bonds_Å": {"O1–H2": 0.99, "H3–I4": 1.81}, "bader_charge_e": -0.96, "bader_charges_e": {"O1": -1.43, "H2": 0.56, "H3": 0.29, "I4": -0.38}, "work_function_eV": {"clean": 4.06, "with_it": 4.02}, "largest_move_of_a_slab_atom_Å": 0.25, "wavenumbers_cm-1": "364i 21 52 78 172 299 568 678 716 757 1076 3403", "structure_Å": "O1 0.00 0.00 1.28; H2 0.62 0.62 1.74; H3 -0.72 -0.71 2.17; I4 -1.83 -1.83 3.07; Al(s) 0.98 -1.12 -0.09; Al(s) -1.12 0.98 -0.09; Al(s) -2.26 -2.25 0.10"}}, "run_times": ["a search for a fragment's poses with the learned potential PET-MAD (91 atoms): 176 s on 16 vCPUs (AMD EPYC).", "a search for a step's saddles with the learned potential PET-MAD (92 atoms): 3,532 s on 16 vCPUs (AMD EPYC).", "rev-vdW-DF2 search for a saddle and its ends in our DFT code, with the learned potential PET-MAD choosing the steps (92 atoms): 601 s on 16 vCPUs (AMD EPYC).", "rev-vdW-DF2 relaxation of a slab in our DFT code (88 atoms): 45 s on 16 vCPUs (AMD EPYC).", "rev-vdW-DF2 single point on a slab in our DFT code, with a search for lower electronic states, 3 runs (88 to 92 atoms): 29 to 327 s each on 16 vCPUs (AMD EPYC).", "r²SCAN+rVV10 single point on a slab in our DFT code, with a search for lower electronic states, 2 runs (88 to 92 atoms): 112 to 227 s each on 16 vCPUs (AMD EPYC).", "optB88-vdW single point on a slab in our DFT code, with a search for lower electronic states, 2 runs (88 to 92 atoms): 32 to 57 s each on 16 vCPUs (AMD EPYC).", "RPBE single point on a slab in our DFT code, with a search for lower electronic states, 2 runs (88 to 92 atoms): 34 to 55 s each on 16 vCPUs (AMD EPYC).", "searches for saddles and their ends with a learned potential, and not DFT (92 atoms): 46 s on one shared H100.", "rev-vdW-DF2 force constants of an adsorbate by finite differences in our DFT code (92 atoms): 866 s on 16 vCPUs (AMD EPYC)."]}